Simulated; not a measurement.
{"series": "elimination from an adsorbed fragment, as the face changes (reaction: SiH₂Cl* + H* → SiH₂* + HCl(g); crystal: Si; cover of the other sites: H; site's atoms: Ge and Ge)", "what_changes": "the face", "about": "These values are gathered from the members' own records, and the series may have further members that aren't given here. A pair of members is compared in the methods that have both. The methods disagree on it if two put it in opposite orders, each by more than any stated margin, and it's otherwise too close to tell if one is within that margin. Signs are counted likewise. A percentage is null where the mean size is within the margin. Agreement between methods doesn't show that they're right.", "quantities": [{"quantity": "the reaction energy, in eV", "methods_and_checks": [{"for": ["(001)-2×1, at the two atoms of one dimer (Ge–SiH₂Cl and Ge–H)"], "about": "Plane-wave PAW DFT on slabs in the DFT code, with no zero-point terms. A learned potential proposed the structures, r²SCAN+rVV10 converged them, and any other method is a single point on those. This sort of step hasn't been checked against measurements. Where 17 of our saddles' energies from the gas were set against experiments, mostly for small molecules on silicon and metals, r²SCAN+rVV10 was off by 0.38 eV on average (70% of their mean size), and too low in 16. On the same structures the error was 0.30 eV (55%) in rev-vdW-DF2, 0.28 eV (51%) in RPBE. RPBE has no dispersion term, so can put a state that dispersion binds, as it does a large adsorbed molecule, far too high. The methods' agreement is therefore also counted without it."}, {"for": ["(110), at two bonded surface atoms (Ge–SiH₂Cl and Ge–H)"], "about": "Plane-wave PAW DFT on slabs in the DFT code, with no zero-point terms. A learned potential proposed the structures, r²SCAN+rVV10 converged them, and any other method is a single point on those. This sort of step hasn't been checked against measurements. Where 17 of our saddles' energies from the gas were set against experiments, mostly for small molecules on silicon and metals, r²SCAN+rVV10 was off by 0.38 eV on average (70% of their mean size), and too low in 16. On the same structures the error was 0.30 eV (55%) in rev-vdW-DF2, 0.28 eV (51%) in RPBE. RPBE has no dispersion term, so can put a state that dispersion binds, as it does a large adsorbed molecule, far too high. The methods' agreement is therefore also counted without it. A value “on a cluster” is a hybrid's on the slab, corrected to the named method on a cluster that is cut from it, and so isn't independent of that hybrid's."}], "members": [{"member": "(001)-2×1, at the two atoms of one dimer (Ge–SiH₂Cl and Ge–H)", "note": "Its own record lists a doubt.", "r²SCAN+rVV10": 1.98, "HSE06-D3(BJ)": 2.03, "rev-vdW-DF2": 1.85, "RPBE": 1.65, "ωB97M-V": 2.15}, {"member": "(110), at two bonded surface atoms (Ge–SiH₂Cl and Ge–H)", "note": "Its own record lists a doubt.", "r²SCAN+rVV10": 2.39, "HSE06-D3(BJ)": 2.44, "rev-vdW-DF2": 2.26, "RPBE": 1.95}], "agreement": {"margin": 0.03, "all methods but RPBE": {"on_each_member's_sign": {"agree": 2, "disagree": 0}, "on_each_pair's_order": {"agree": 1, "disagree": 0}}, "all methods": {"on_each_member's_sign": {"agree": 2, "disagree": 0}, "on_each_pair's_order": {"agree": 1, "disagree": 0}}, "HSE06-D3(BJ) against r²SCAN+rVV10": {"on_each_member's_sign": {"agree": 2, "disagree": 0}, "on_each_pair's_order": {"agree": 1, "disagree": 0}, "mean_difference": 0.05, "mean_absolute_difference_as_percent_of_the_mean_size": 2.3, "mean_absolute_difference_in_changes_between_members_as_percent_of_their_mean_size": 0.0}, "rev-vdW-DF2 against r²SCAN+rVV10": {"on_each_member's_sign": {"agree": 2, "disagree": 0}, "on_each_pair's_order": {"agree": 1, "disagree": 0}, "mean_difference": -0.13, "mean_absolute_difference_as_percent_of_the_mean_size": 5.9, "mean_absolute_difference_in_changes_between_members_as_percent_of_their_mean_size": 0.0}, "RPBE against r²SCAN+rVV10": {"on_each_member's_sign": {"agree": 2, "disagree": 0}, "on_each_pair's_order": {"agree": 1, "disagree": 0}, "mean_difference": -0.385, "mean_absolute_difference_as_percent_of_the_mean_size": 17.6, "mean_absolute_difference_in_changes_between_members_as_percent_of_their_mean_size": 26.8}}}]}